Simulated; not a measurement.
{"formula": "Na2O2", "space_group": "P-62m", "property": "relaxed structure and ground state", "method": {"name": "PBE", "program": "dft", "in_general": "The crystal is relaxed with density functional theory in a plane-wave PAW code, using PBE, a GGA functional, with spin. DFT starts from a learned potential's guess (PET-MAD or PET-OMat) where that lies near the starting structure, and from the starting structure too where the guess goes far. A few collinear magnetic orders are tried wherever a moment survives, and the relaxation keeps the starting symmetry unless such an order lowers it. All this is at 0 K, for perfectly ordered crystals, without zero-point energy, spin–orbit coupling, a Hubbard U or long-range dispersion forces."}, "notes": ["Its formula, as written here, counts as 2 formula units."], "structure": {"cell": {"a": 6.277, "c": 4.508}, "sites": [["Na", "3f", 0.3004, 0, 0], ["Na", "3g", 0.6348, 0, 0.5], ["O", "2e", 0, 0, 0.3301], ["O", "4h", "1/3", "2/3", 0.1718]], "relaxed_in": "PBE", "starting_structure": "a measured one from the Crystallography Open Database", "before_relaxation": {"space_group": "P-62m", "cell": {"a": 6.22, "c": 4.47}, "sites": [["Na", "3f", 0.276, 0, 0], ["Na", "3g", 0.634, 0, 0.5], ["O", "2e", 0, 0, 0.333], ["O", "4h", "1/3", "2/3", 0.167]]}}, "values": {"volume_Å3_per_atom": 12.82, "density_g_per_cm3": 2.53, "formation_energy_eV_per_atom": -1.054, "band_gap_eV": 1.82, "least_direct_gap_eV": 2.23, "magnetic_order": "none"}, "measured": ["Measured at an unlisted temperature: a = 6.220 Å and c = 4.470 Å (Tallman et al., Journal of the American Chemical Society 79, 2979, 1957; COD 4124685). The relaxed volume is 2.7% larger. In the measured cell, the relaxed fractional coordinates put every atom within 0.16 Å of its measured place."], "notes_on_the_results": {"notes": ["Relaxed Na₂O₂ (its formula unit is taken as NaO): space group P-62m, 12 atoms in the primitive cell, 12.82 Å³ per atom, 2.53 g/cm³", "Neighbours: Na1 has 6 O (4 at 2.33 and 2 at 2.40 Å). Na2 has 6 O (2 at 2.42 and 4 at 2.49 Å). O1 has 1 O at 1.53 Å and 6 Na (3 at 2.40 and 3 at 2.42 Å). O2 has 1 O at 1.55 Å and 6 Na (3 at 2.33 and 3 at 2.49 Å). The shortest Na–Na distance is 3.08 Å.", "DFT ends in this structure both from the starting structure and from a learned potential's guess.", "Formation energy: −1.054 eV per atom, from bcc Na (space group Im-3m) and O₂ molecules.", "Magnetism: no moments survive from a start with parallel spins.", "Band gap (PBE): 1.82 eV, indirect, from Γ to A. The least direct gap is 2.23 eV, at A."]}, "run_times": {"this_calculation": ["PBE single point, 3 runs (12 atoms): from 6 s (288 k-points) to 8 s (80 k-points, spin-polarised) on 4 vCPUs, summing to 21 s.", "PBE relaxation, 2 runs (12 atoms, 80 k-points): 5 s (7 steps) and 5 s (5 steps) on 4 vCPUs (AMD EPYC).", "PBE single point with band energies, 3 runs (12 atoms, 80 k-points): from 4 s (bands at 11 k-points) to 7 s (bands at 13 k-points) on 4 vCPUs, summing to 17 s.", "Together these used 3.2 vCPU-minutes."]}}